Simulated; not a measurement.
{"formula": "GaC4N2H4Cl3", "space_group": "C2/c", "property": "electric field gradients and quadrupole couplings", "method": {"name": "r²SCAN+rVV10", "program": "dft", "known_error": "In our tests on 74 crystals, 83 quadrupole couplings of various elements lay typically 10% from the measured ones, and within 25% four times in five, though small ones can be far off."}, "notes": ["The gradients are for atoms at rest. Vzz is the tensor's principal value of largest size. A coupling is the size of eQVzz/h, for the isotope's tabulated quadrupole moment Q (Stone, IAEA, INDC(NDS)-0833, 2021). A site's number counts its element's sites in the structure's order.", "Our tests had no ²H, and no ¹⁴N in a molecule. Where water or a CH₃, NH₃ or NH₄ group turns, a measured coupling is an average, and can be far smaller.", "The remaining notes are on the crystal's structure and ground state.", "The gap in r²SCAN+rVV10 is typically 20 to 30% too narrow, by our tests."], "caution": "Some of these results are doubtful; see the notes after them.", "values": {"sites": {"Ga": {"Vzz_1e21_V_per_m2": 4.06, "asymmetry": 0.34, "isotope": "69Ga", "quadrupole_coupling_size_MHz": 16.8, "highest_NQR_line_MHz": 8.56}, "C1": {"Vzz_1e21_V_per_m2": 3.2, "asymmetry": 0.88}, "C2": {"Vzz_1e21_V_per_m2": 3.26, "asymmetry": 0.89}, "N": {"Vzz_1e21_V_per_m2": -6.91, "asymmetry": 0.44, "isotope": "14N", "quadrupole_coupling_size_MHz": 3.42, "highest_NQR_line_MHz": 2.94}, "H1": {"Vzz_1e21_V_per_m2": 2.75, "asymmetry": 0.06, "isotope": "2H", "quadrupole_coupling_size_MHz": 0.19, "highest_NQR_line_MHz": 0.145}, "H2": {"Vzz_1e21_V_per_m2": 2.75, "asymmetry": 0.07, "isotope": "2H", "quadrupole_coupling_size_MHz": 0.19, "highest_NQR_line_MHz": 0.146}, "Cl1": {"Vzz_1e21_V_per_m2": 16.9, "asymmetry": 0.11, "Vzz_axis": "along b (towards a neighbouring Ga)", "isotope": "35Cl", "quadrupole_coupling_size_MHz": 33.4, "highest_NQR_line_MHz": 16.7}, "Cl2": {"Vzz_1e21_V_per_m2": 17.2, "asymmetry": 0.19, "Vzz_axis": "towards a neighbouring Ga", "isotope": "35Cl", "quadrupole_coupling_size_MHz": 34.0, "highest_NQR_line_MHz": 17.1}}}, "structure": {"cell": {"a": 10.996, "b": 6.298, "c": 11.473, "beta": 101.4}, "sites": [["Ga", "4e", 0, 0.2205, 0.25], ["C", "8f", 0.1699, 0.0883, 0.4858], ["C", "8f", 0.2367, 0.3966, 0.4139], ["N", "8f", 0.1572, 0.2345, 0.4002], ["H", "8f", 0.1062, 0.0445, 0.9737], ["H", "8f", 0.2259, 0.4844, 0.8446], ["Cl", "4e", 0, 0.8728, 0.25], ["Cl", "8f", 0.1098, 0.3799, 0.135]], "relaxed_in": "r²SCAN+rVV10", "starting_structure": "a measured one from the Crystallography Open Database"}, "ground_state": {"method": "r²SCAN+rVV10", "program": "dft", "energy_above_hull_meV_per_atom": 205, "magnetic_order": "none"}, "notes_on_the_results": {"notes": ["By Löwdin's projections, Cl1's p orbital along the axis of Vzz holds 1.63 electrons, and the two across it 1.92 each on average; Cl2's p orbital along the axis of Vzz holds 1.64 electrons, and the two across it 1.92 each on average. These counts move charge from anions to cations, so they compare only between sites with like neighbours, and to about 0.03 electron. In our tests such counts followed large changes of a gradient, but not always those of about 10%.", "Where the asymmetry is near 1, Vzz's sign and axis say little."]}, "run_times": {"this_property": ["r²SCAN+rVV10 single point with electric field gradients (28 atoms, 108 k-points): 10 s on 16 vCPUs (AMD EPYC).", "r²SCAN+rVV10 single point (28 atoms, 108 k-points): 15 s on 16 vCPUs (AMD EPYC).", "Together these used 6.7 vCPU-minutes."]}}